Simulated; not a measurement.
{"formula": "K4SnCl6", "space_group": "R-3c", "property": "Mössbauer parameters", "of": {"nucleus": "119Sn"}, "method": {"name": "r²SCAN+rVV10", "program": "dft", "known_error": "In our tests its isomer shifts missed 27 measured ones by 0.12 mm/s on average, and its splittings were typically a quarter off, and too large for tin(II)."}, "notes": ["The parameters are for atoms at rest. Velocities are for the γ ray of 23.87 keV. The splitting has the sign of eQVzz, for the excited level's tabulated quadrupole moment Q of −132 mb (Stone, IAEA, INDC(NDS)-0833, 2021).", "The isomer shift is against CaSnO₃ or SnO₂, from the density at the nucleus by a straight line that is fitted to the measured shifts of 27 sites. How well it ranks similar crystals hasn't been tested.", "Spin–orbit coupling is left out, which can move the gradients at and beside Sn. In our tests it moved some heavy elements' by next to nothing, and Bi's in Bi₂Se₃ by over half.", "The remaining notes are on the crystal's structure and ground state.", "The gap of a halide in r²SCAN+rVV10 is typically 25 to 35% too narrow, by our tests.", "With spin–orbit coupling a gap in r²SCAN+rVV10 is usually too narrow, so it needn't be nearer the real one than the gap without."], "values": {"sites": {"Sn": {"isomer_shift_mm_per_s": 4.36, "quadrupole_splitting_mm_per_s": 0.06, "Vzz_1e21_V_per_m2": -0.7, "asymmetry": 0, "Vzz_axis": "along c"}}}, "structure": {"cell": {"a": 12.228, "c": 15.001}, "sites": [["K", "6a", 0, 0, 0.25], ["K", "18e", 0.3804, 0, 0.25], ["Sn", "6b", 0, 0, 0], ["Cl", "36f", 0.0329, 0.2007, 0.3906]], "relaxed_in": "r²SCAN+rVV10", "starting_structure": "a calculated one from the Alexandria database"}, "ground_state": {"method": "r²SCAN+rVV10", "program": "dft", "energy_above_hull_meV_per_atom": 22, "magnetic_order": "none"}, "notes_on_the_results": {"notes": ["By Löwdin's projections, Sn's valence shell holds 1.92 s and 1.44 p electrons, of which the p orbital along the axis of Vzz holds 0.49 electrons, and the two across it 0.48 each on average. These counts move charge from anions to cations, so they compare only between sites with like neighbours, and to about 0.03 electron. In our tests an imbalance of under 0.2 electron followed the gradient poorly. In a few test crystals an s electron was worth about +3.6 mm/s of shift, and a p electron −0.4."]}, "run_times": {"this_property": ["r²SCAN+rVV10 single point with electric field gradients (22 atoms, 54 k-points): 8 s on 16 vCPUs (Intel Xeon).", "r²SCAN+rVV10 single point (22 atoms, 54 k-points): 18 s on 16 vCPUs (Intel Xeon).", "Together these used 6.9 vCPU-minutes."]}}